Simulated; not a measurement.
{"formula": "ZrSi", "space_group": "Cmcm", "property": "barrier to an atom's migration", "of": {"atom": "Si", "mechanism": "interstitial", "path": "the easiest that leads in all three directions"}, "method": {"name": "r²SCAN in a supercell, on paths from nudged elastic bands in the learned potential PET-OMat", "program": "The DFT code, with UPET 0.3.1 and ASE 3.30 for the paths"}, "notes": ["The barrier is the least energy, above the lowest form of one isolated interstitial, at which the hops that were found join into one network in three directions. The energy to make the interstitial, its binding to other defects, and zero-point motion are left out.", "The limiting hop is that of DFT's path, and needn't be the one that sets the potential's own barrier.", "Within one search, any second potential only recalculates the energies, with no atom moved, and its figures aren't given here.", "The search follows a limited number of forms and hops, and can miss a lower path.", "Fixed settings of the search for hops, unless a run says otherwise: BFGS relaxes the defect's forms to 0.015 eV/Å or for 150 steps, whichever comes first. A band starts with 5 to 9 images between its ends, and has springs of 1 eV/Å² and the improved tangent. FIRE moves it to 0.3 eV/Å or for 25 steps, and then, with its top image climbing and looser limits for the others, to 0.04 eV/Å or for 80 steps. A band that passes a resting place is split there. A top image that hasn't settled is then moved on its own, by BFGS. A hop is given up if its ends relax to other places, if over 0.12 eV/Å is left on its top image, or if an atom jumps over 2.2 Å between images. In a larger cell BFGS relaxes each form and saddle to 0.01 eV/Å or for 110 steps, with a saddle kept from moving along its band. Any band still running 120 minutes into the search is stopped, and so is any relaxation at 180 minutes.", "Fixed settings of DFT's correction of a hop: it takes up to 10 quasi-Newton steps, which start from the potential's force constants and move no atom over 0.2 Å. They end once the next is predicted to change the energy by under 0.02 eV, or 0.06 after the last that is allowed, and that change is added. A saddle whose first forces reach 0.15 eV/Å (rms) is also tested by a step off it, if any step is left."], "caution": "Some of these results are doubtful; see the notes after them.", "values": {"barrier_in_all_three_directions_eV": 2.92, "hops_calculated_in_DFT": [{"between": "form B and form B", "length_Å": 2.98, "saddle_above_the_lowest_form_eV": 2.39}, {"between": "form A and form A", "length_Å": 2.68, "saddle_above_the_lowest_form_eV": 2.39}, {"between": "form B and form A", "length_Å": 2.7, "saddle_above_the_lowest_form_eV": 2.39}, {"between": "form B and form A", "atoms_move_by_Å": [2.43, 2.15], "saddle_above_the_lowest_form_eV": 2.67}, {"between": "form B and form A", "atoms_move_by_Å": [3.94, 2.43], "saddle_above_the_lowest_form_eV": 2.92}, {"between": "form B and form B", "atoms_move_by_Å": [3.94, 3.04], "saddle_above_the_lowest_form_eV": 2.92}, {"between": "form A and form A", "atoms_move_by_Å": [3.09, 2.43], "saddle_above_the_lowest_form_eV": 2.92}, {"between": "form B and form A", "atoms_move_by_Å": [3.71, 2.66], "saddle_above_the_lowest_form_eV": 2.95}, {"between": "form B and form A", "atoms_move_by_Å": [3.09, 3.04], "saddle_above_the_lowest_form_eV": 2.95}, {"between": "form A and form A", "atoms_move_by_Å": [4.34, 2.43], "saddle_above_the_lowest_form_eV": 2.96}, {"between": "form B and form B", "atoms_move_by_Å": [3.71, 2.15], "saddle_above_the_lowest_form_eV": 2.96}, {"between": "form B and form A", "atoms_move_by_Å": [4.34, 2.15], "saddle_above_the_lowest_form_eV": 2.97}, {"between": "form B and form A", "atoms_move_by_Å": [3.71, 2.43], "saddle_above_the_lowest_form_eV": 2.97}, {"between": "form B and form A", "atoms_move_by_Å": [3.94, 2.66], "saddle_above_the_lowest_form_eV": 2.97}, {"between": "form B and form A", "length_Å": 4.54, "direction": "in the ab plane", "saddle_above_the_lowest_form_eV": 2.97}, {"between": "form B and form A", "atoms_move_by_Å": [3.71, 2.43], "saddle_above_the_lowest_form_eV": 2.97}, {"between": "form B and form B", "atoms_move_by_Å": [3.94, 2.15], "saddle_above_the_lowest_form_eV": 2.97}, {"between": "form B and form A", "atoms_move_by_Å": [3.71, 2.66], "saddle_above_the_lowest_form_eV": 2.97}, {"between": "form A and form A", "atoms_move_by_Å": [3.09, 2.66], "saddle_above_the_lowest_form_eV": 2.97}, {"between": "form B and form A", "atoms_move_by_Å": [3.09, 2.15], "saddle_above_the_lowest_form_eV": 2.98}, {"between": "form B and form B", "atoms_move_by_Å": [3.71, 2.15], "saddle_above_the_lowest_form_eV": 2.98}, {"between": "form B and form B", "length_Å": 4.08, "direction": "in the bc plane", "saddle_above_the_lowest_form_eV": 3.05}, {"between": "form B and form A", "length_Å": 4.84, "direction": "along ⟨011⟩", "saddle_above_the_lowest_form_eV": 3.06}], "energy_above_the_lowest_form_eV": {"form B": 0.0, "form A": 0.09}, "neighbours_of_the_atom_that_moves_farthest": {"at_the_limiting_saddle": "3 Si at 2.10 to 2.44 Å and 4 Zr at 2.48 to 2.81 Å", "nearest_other_atom_there": "Zr at 3.42 Å"}, "by_the_learned_potential_alone": {"barrier_in_all_three_directions_without_size_correction_eV": 2.41, "energies_along_the_limiting_hop_without_size_correction_eV": [0.08, 0.07, 0.12, 1.63, 2.46, 2.17, 2.05, 0.82, 0.0], "limiting_hop_bows_by_Å": 0.4}}, "structure": {"cell": {"a": 3.768, "b": 9.945, "c": 3.761}, "sites": [["Zr", "4c", 0, 0.1451, 0.25], ["Si", "4c", 0, 0.4221, 0.25]], "relaxed_in": "r²SCAN", "starting_structure": "a measured one from the Crystallography Open Database"}, "ground_state": {"method": "r²SCAN", "program": "dft", "energy_above_hull_meV_per_atom": 0, "magnetic_order": "none"}, "notes_on_the_results": {"notes": ["The supercell has 48 atoms and repeats every 9.9 Å, with the crystal's lattice held. The interstitial is neutral, since the crystal is a metal. PET-MAD was tried first, but didn't reach the saddle of a hop that might decide the barrier.", "The potential's own values and the hops' lengths come from structures that the learned potential PET-OMat relaxed and DFT didn't. The potential was trained on PBE.", "As the potential relaxes it in this supercell, without DFT, the interstitial can rest in several forms. Form A is at (0.00, 0.73, 0.25), with 4 Zr at 2.40 to 2.45 Å and 4 Si at 2.41 to 2.66 Å. Form B, which is 0.08 eV higher, is at (0.00, 0.18, 0.75), with 2 Si at 2.28 Å and 4 Zr at 2.37 to 2.58 Å.", "The barrier isn't corrected for the strain between the defect and its periodic copies, which is often worth 0.1 eV. The potential's correction, from a cell of 288 atoms (18.0 Å), wasn't applied, since not every form and saddle could be followed into that cell.", "On the potential's interstitial and saddle, r²SCAN found forces of 0.14 eV/Å (rms). Relaxing them in r²SCAN moved atoms by up to 0.28 Å. That took 1 step for the interstitial and 2 steps for the saddle.", "The easiest path, which crosses the crystal along a, takes 1.37 eV with a size correction, by a calculation that rests partly on structures which only the potential PET-MAD relaxed."]}, "run_times": {"this_property": ["The learned potential PET-MAD, relaxations and nudged elastic bands for an interstitial's hops (49 atoms, at least 33 paths, minima and saddles relaxed again with 289 atoms): 59 min on 16 vCPUs (AMD EPYC).", "The learned potential PET-OMat, relaxations and nudged elastic bands for an interstitial's hops (49 atoms, at least 33 paths, minima and saddles relaxed again with 289 atoms): 53 min on 16 vCPUs (AMD EPYC).", "The learned potential PET-OMat, finite-difference Hessian to precondition DFT's steps, 25 runs (49 atoms): 19 to 32 s each on 4 vCPUs, summing to 9.9 min.", "r²SCAN single point, 59 runs (49 atoms, 72 k-points): 27 s to 3.0 min each on 16 vCPUs, summing to 78 min.", "Together these used 51 vCPU-hours."]}}